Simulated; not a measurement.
{"formula": "MgNb4VO12", "space_group": "P1", "property": "band gap and magnetic moments under pressure", "method": {"name": "r²SCAN+U (U = 1 eV on V), from cells of slightly less and more volume with the shape and atoms relaxed, at 0 K", "program": "dft", "known_error": "In our tests of r²SCAN on nine mostly stiff crystals without moments, the gap's dE/d ln V was on average 1.0 eV from the measured one and its dE/dP 7 meV per GPa, though a soft crystal's error per GPa can be many times that, and those tests say nothing of a magnet's slopes."}, "notes": ["The remaining notes are on the crystal's structure and ground state.", "In our tests on oxides, the gap in r²SCAN with a U missed measured ones by 0.5 eV on average, and was about as often too wide as too narrow.", "r²SCAN+U can choose the wrong magnetic order, or give one to a crystal that really has none."], "caution": "Some of these results are doubtful; see the notes after them.", "structure": {"cell": {"a": 5.225, "b": 5.56, "c": 7.637, "alpha": 85.09, "beta": 89.98, "gamma": 89.99}, "sites": [["Mg", "1a", 0.0013, 0.0003, 0.0003], ["Nb", "1a", 0.501, 0.0813, 0.7896], ["Nb", "1a", 0.5011, 0.0731, 0.2846], ["Nb", "1a", 0.9976, 0.574, 0.7896], ["Nb", "1a", 0.9985, 0.5818, 0.2924], ["V", "1a", 0.4981, 0.4876, 0.4947], ["O", "1a", 0.0873, 0.627, 0.0557], ["O", "1a", 0.1985, 0.9095, 0.7715], ["O", "1a", 0.2102, 0.317, 0.3602], ["O", "1a", 0.3143, 0.4275, 0.7385], ["O", "1a", 0.3188, 0.7931, 0.3708], ["O", "1a", 0.3619, 0.1081, 0.0562], ["O", "1a", 0.5943, 0.1249, 0.5515], ["O", "1a", 0.6899, 0.4132, 0.2656], ["O", "1a", 0.7197, 0.825, 0.8586], ["O", "1a", 0.818, 0.9309, 0.2348], ["O", "1a", 0.8202, 0.2922, 0.8763], ["O", "1a", 0.8633, 0.6095, 0.5581]], "relaxed_in": "r²SCAN+U (U = 1 eV on V)", "starting_structure": "a calculated one from the Materials Project"}, "values": {"gap_slope_with_pressure_meV_per_GPa": null, "gap_slope_with_log_volume_eV": null, "least_direct_gap_slope_with_log_volume_eV": null, "log_moment_slope_with_log_volume": 0.19, "hydrostatic_bulk_modulus_GPa": 115}, "ground_state": {"method": "r²SCAN+U", "program": "dft", "energy_above_hull_meV_per_atom": 70, "band_gap_eV": 1.02, "magnetic_order": "antiferromagnetic"}, "notes_on_the_results": {"notes": ["With 2% less and more volume (steps of 0.02 in ln V), and the shape and atoms relaxed, in the same magnetic order, the pressure changes by +2.38 and −2.21 GPa, which is a bulk modulus of 115 GPa. Each 1% of volume changes a by 0.35%, b by 0.31% and c by 0.34%, and the angles too.", "The r²SCAN+U gap changes by −15 meV when squeezed and by +27 meV when stretched. Those make no single slope. The squeezed side alone gives a dE/d ln V of 0.75 eV and the stretched side 1.37, and neither counts as a result.", "The least direct gap is given no slope, since the cell folds the bands of a smaller one.", "The integral of the spin density's size, which is 0.17 μB per atom, changes by −0.39% when squeezed and by +0.37% when stretched, so d ln m/d ln V is 0.19."]}, "run_times": {"this_property": ["r²SCAN+U relaxation in a fixed cell, 11 runs (36 atoms, 96 k-points, spin-polarised): from 4.0 min (5 steps) to 12 min (6 steps) on 16 vCPUs, summing to 86 min.", "r²SCAN+U single point with band energies, 3 runs (36 atoms, 96 k-points, bands at 42 k-points, spin-polarised): 1.7 to 3.4 min each on 16 vCPUs (Intel Xeon), summing to 8.1 min.", "Together these used 25 vCPU-hours."]}}